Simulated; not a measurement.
{"material": "amorphous Dy₀.₇Zr₀.₃O₁.₄₁N₀.₁₆ on InSb", "family": "amorphous insulators on silicon, germanium and other cubic channels", "design": {"channel": "InSb", "host": "Dy", "guest": "Zr", "share": 0.3, "nitrogen": 0.1}, "what": "one periodic stack of amorphous Dy₀.₇Zr₀.₃O₁.₄₁N₀.₁₆ and InSb(001), with two interfaces", "formula": "Dy47In48Zr20N11O106Sb40", "method": "A stack is periodic, with two abrupt interfaces on InSb(001), and has no native oxide, interlayer, hydrogen or fixed charge. Both of the channel's faces end in In. The insulator has just enough extra anions to take the electrons of the faces' cut bonds. The insulator was melted and quenched between the faces by the learned potential PET-MAD, with every mass set to 25 u, under restraints that keep the channel whole, its back bonds free of anions, the anions apart and the film unpolarised. Then r²SCAN relaxed it for up to about eight steps at one k-point, with the channel's inner planes held, and lined up the two sides by the potentials at their atoms. The insulator's edges are medians over 6 cells of the glass alone, which PET-MAD quenched and r²SCAN relaxed. They are from PBE0 with 1/ε∞ of exact exchange, in one snapshot of PET-MAD's zero-point and 300 K vibrations. The channel's edges are HSE06's at r²SCAN's lattice, with the valence edge raised as spin–orbit coupling raises r²SCAN's. The code is our DFT code, but for the channel's lattice and spin–orbit shift and the glass's ε∞, which are VASP's.", "check_against_measurements": {"summary": "This method failed its check, against internal photoemission from one group on 12 channels and photoemission from seven groups on silicon. Between channels, a change in the insulator's conduction edge over the channel's valence edge was 0.68 eV off (root mean square), where 0.5 was allowed and predicting no change gives 0.70. A change of insulator was 0.69 eV off for electrons, against 0.64, and 0.87 for holes, against 0.92. Without silica, both were about twice as far off as predicting no change. Against internal photoemission, the conduction edges of insulators other than silica lay 0.5 eV too low on silicon, on average, and 0.5 eV too high on germanium. Barriers for holes were 0.7 eV too high on average, and Al₂O₃'s and HfO₂'s on silicon 0.9 to 2.3 eV too high. Nine of the alloy channels weren't compared, SiGe among them. The channel's gap, which the barrier for electrons subtracts, is unchecked, as are the density, the permittivity and the bonds.", "properties": {}}, "known_limit": "Where our DFT code holds a lanthanide's 4f shell in the core, it uses pslibrary's PAW files with an added f projector. That projector was set by agreement with VASP, so a repeat in VASP isn't wholly independent.", "caveats": ["The potential feels no long-range field, and it sets where the ions near the interface end up, and so the interface's dipole. Melting eight pairs again in r²SCAN moved their mean barriers by up to 0.7 eV, and the standard errors leave that out.", "A stack has a gap if r²SCAN gives it over 0.3 eV at its one k-point. The others are averaged in, and the mean is unsound if they are the majority.", "The learned potential treated Dy as Y. DFT has Dy with its 4f shell in the core, so the edges leave out any 4f levels.", "By our own rule, a cell is partly crystallised if its cations' strongest Bragg peak is over half a perfect crystal's. Glassy ones have 0.15 to 0.4 of it, and some lie between.", "The hybrid's gaps of these glasses can miss those of real films by about 2 eV either way. Silica's is 9.9 eV against a measured 8.9 (Afanas'ev and Stesmans, 2000)."], "caution": "Some of these results are doubtful; see the notes after them.", "this_stack": {"electron_barrier_ev": 2.825, "hole_barrier_ev": 1.779, "r2scan_gap_at_one_k_point_ev": 0.838}, "mean_of_all_stacks": {"electron_barrier_ev": 2.885, "hole_barrier_ev": 1.721, "percent_with_a_gap": 80.0}, "partly_crystallised": false, "strongest_bragg_peak_of_the_cations": 0.245, "mean_atom_of_the_channel_faces": {"bonds_to_insulator_anions": 2.125, "bonds_to_insulator_cations": 0.0, "bonds_along_the_face": 0.0, "share_with_under_four_bonds": 0.0}, "largest_force_left_ev_angstrom": 0.124, "quench_ps": 14.1, "structure_from_learned_potential": {"lattice_angstrom": [[13.113, 0.0, 0.0], [0.0, 13.113, 0.0], [0.0, 0.0, 33.914]], "sites_fractional": [["In", 0.9941, 0.0257, 0.4998], ["In", 0.2391, 0.2664, 0.4715], ["In", 0.0011, 0.429, 0.4878], ["In", 0.3164, 0.803, 0.4842], ["In", 0.5298, 0.0163, 0.4763], ["In", 0.7576, 0.253, 0.4877], ["In", 0.4777, 0.4569, 0.4673], ["In", 0.8328, 0.7603, 0.4965], ["Sb", 0.1174, 0.3779, 0.4216], ["Sb", 0.387, 0.1343, 0.4325], ["Sb", 0.133, 0.8914, 0.4484], ["Sb", 0.3759, 0.6287, 0.4352], ["Sb", 0.6442, 0.3684, 0.4307], ["Sb", 0.8721, 0.1183, 0.4387], ["Sb", 0.6501, 0.8575, 0.4447], ["Sb", 0.9027, 0.6138, 0.4415], ["In", 0.9889, 0.2389, 0.3846], ["In", 0.2543, 0.0032, 0.389], ["In", 0.0084, 0.755, 0.3911], ["In", 0.2561, 0.5094, 0.3838], ["In", 0.5068, 0.2544, 0.3841], ["In", 0.7465, 0.9926, 0.3885], ["In", 0.5092, 0.7545, 0.3886], ["In", 0.7623, 0.515, 0.3877], ["Sb", 0.125, 0.125, 0.3383], ["Sb", 0.375, 0.375, 0.3383], ["Sb", 0.125, 0.625, 0.3383], ["Sb", 0.375, 0.875, 0.3383], ["Sb", 0.625, 0.125, 0.3383], ["Sb", 0.875, 0.375, 0.3383], ["Sb", 0.625, 0.625, 0.3383], ["Sb", 0.875, 0.875, 0.3383], ["In", 0.0, 0.0, 0.29], ["In", 0.25, 0.25, 0.29], ["In", 0.0, 0.5, 0.29], ["In", 0.25, 0.75, 0.29], ["In", 0.5, 0.0, 0.29], ["In", 0.75, 0.25, 0.29], ["In", 0.5, 0.5, 0.29], ["In", 0.75, 0.75, 0.29], ["Sb", 0.125, 0.375, 0.2417], ["Sb", 0.375, 0.125, 0.2417], ["Sb", 0.125, 0.875, 0.2417], ["Sb", 0.375, 0.625, 0.2417], ["Sb", 0.625, 0.375, 0.2417], ["Sb", 0.875, 0.125, 0.2417], ["Sb", 0.625, 0.875, 0.2417], ["Sb", 0.875, 0.625, 0.2417], ["In", 0.0, 0.25, 0.1933], ["In", 0.25, 0.0, 0.1933], ["In", 0.0, 0.75, 0.1933], ["In", 0.25, 0.5, 0.1933], ["In", 0.5, 0.25, 0.1933], ["In", 0.75, 0.0, 0.1933], ["In", 0.5, 0.75, 0.1933], ["In", 0.75, 0.5, 0.1933], ["Sb", 0.125, 0.125, 0.145], ["Sb", 0.375, 0.375, 0.145], ["Sb", 0.125, 0.625, 0.145], ["Sb", 0.375, 0.875, 0.145], ["Sb", 0.625, 0.125, 0.145], ["Sb", 0.875, 0.375, 0.145], ["Sb", 0.625, 0.625, 0.145], ["Sb", 0.875, 0.875, 0.145], ["In", 0.0023, 0.9949, 0.0948], ["In", 0.255, 0.2457, 0.0952], ["In", 0.0044, 0.5014, 0.096], ["In", 0.2487, 0.7482, 0.096], ["In", 0.4992, 0.0015, 0.0946], ["In", 0.7498, 0.2479, 0.099], ["In", 0.4948, 0.5033, 0.0952], ["In", 0.7432, 0.7577, 0.096], ["Sb", 0.1301, 0.3736, 0.047], ["Sb", 0.3831, 0.1299, 0.0414], ["Sb", 0.1384, 0.878, 0.0436], ["Sb", 0.3532, 0.6119, 0.0437], ["Sb", 0.63, 0.3736, 0.05], ["Sb", 0.8573, 0.1149, 0.0478], ["Sb", 0.598, 0.8555, 0.0465], ["Sb", 0.8912, 0.6466, 0.0508], ["In", 0.9655, 0.2799, 0.0087], ["In", 0.2897, 0.9827, 0.99], ["In", 0.009, 0.7551, 0.9921], ["In", 0.2575, 0.4655, 0.986], ["In", 0.5405, 0.2274, 0.9946], ["In", 0.7022, 0.9979, 0.0012], ["In", 0.4369, 0.7572, 0.9918], ["In", 0.7853, 0.4954, 0.0132], ["O", 0.4336, 0.4178, 0.7552], ["O", 0.8041, 0.0287, 0.8769], ["Dy", 0.3071, 0.2205, 0.6321], ["N", 0.372, 0.8749, 0.9601], ["Dy", 0.7315, 0.8054, 0.7568], ["O", 0.1517, 0.8759, 0.8972], ["Dy", 0.8568, 0.0605, 0.8153], ["O", 0.3231, 0.8653, 0.827], ["Dy", 0.331, 0.0691, 0.5419], ["Zr", 0.7043, 0.7078, 0.5873], ["Zr", 0.4062, 0.3473, 0.5491], ["O", 0.7019, 0.0961, 0.8105], ["Dy", 0.9943, 0.772, 0.7796], ["N", 0.8506, 0.7108, 0.557], ["Zr", 0.2085, 0.6153, 0.7233], ["O", 0.7415, 0.7683, 0.8922], ["O", 0.5263, 0.4529, 0.5269], ["O", 0.8979, 0.228, 0.8295], ["Dy", 0.7751, 0.5469, 0.7678], ["O", 0.0352, 0.5198, 0.5363], ["Dy", 0.4213, 0.8507, 0.7265], ["Dy", 0.3184, 0.8522, 0.8963], ["O", 0.0561, 0.3267, 0.592], ["Dy", 0.1736, 0.157, 0.7139], ["O", 0.8494, 0.9225, 0.7726], ["Dy", 0.0907, 0.4161, 0.6538], ["N", 0.2097, 0.0928, 0.5916], ["Dy", 0.6433, 0.242, 0.8301], ["O", 0.8783, 0.346, 0.5087], ["Dy", 0.98, 0.0664, 0.6332], ["Zr", 0.3777, 0.1569, 0.7709], ["O", 0.918, 0.9541, 0.5965], ["O", 0.7164, 0.5057, 0.9585], ["O", 0.3867, 0.3744, 0.653], ["Zr", 0.4608, 0.3532, 0.9042], ["O", 0.7357, 0.3107, 0.7786], ["O", 0.7637, 0.5384, 0.8332], ["O", 0.272, 0.0737, 0.6701], ["O", 0.0972, 0.0459, 0.8344], ["Dy", 0.3422, 0.5378, 0.633], ["Zr", 0.4892, 0.8714, 0.5523], ["O", 0.0459, 0.2735, 0.7613], ["O", 0.1168, 0.1992, 0.8832], ["Dy", 0.8385, 0.673, 0.8569], ["Dy", 0.4847, 0.6051, 0.557], ["O", 0.8074, 0.5873, 0.7057], ["Dy", 0.7448, 0.1939, 0.6643], ["O", 0.3194, 0.8655, 0.6738], ["N", 0.2727, 0.2986, 0.5737], ["Dy", 0.1859, 0.9405, 0.8008], ["O", 0.8362, 0.7016, 0.79], ["O", 0.3191, 0.7028, 0.6196], ["Dy", 0.1486, 0.2091, 0.8122], ["O", 0.9905, 0.1364, 0.5489], ["O", 0.4528, 0.1818, 0.5396], ["Dy", 0.094, 0.728, 0.8823], ["Zr", 0.9614, 0.8144, 0.5778], ["O", 0.0408, 0.6303, 0.7484], ["Dy", 0.7697, 0.9957, 0.5651], ["Dy", 0.1456, 0.8593, 0.7015], ["Dy", 0.5955, 0.8139, 0.9166], ["O", 0.6125, 0.1027, 0.9692], ["Dy", 0.5998, 0.052, 0.7649], ["O", 0.9815, 0.7109, 0.6231], ["O", 0.1364, 0.8803, 0.634], ["N", 0.7064, 0.2335, 0.5472], ["O", 0.5715, 0.178, 0.8852], ["Dy", 0.0153, 0.0277, 0.9759], ["Dy", 0.4825, 0.5843, 0.7601], ["O", 0.9516, 0.508, 0.6514], ["O", 0.4438, 0.0257, 0.7334], ["O", 0.7255, 0.8683, 0.5982], ["Dy", 0.1794, 0.4509, 0.5588], ["O", 0.5744, 0.259, 0.6842], ["N", 0.5141, 0.6786, 0.9476], ["Dy", 0.9418, 0.5651, 0.585], ["O", 0.1316, 0.7665, 0.8177], ["O", 0.4521, 0.5617, 0.8246], ["O", 0.8261, 0.3147, 0.7029], ["O", 0.3989, 0.9423, 0.5046], ["Zr", 0.8823, 0.2769, 0.759], ["Dy", 0.8707, 0.4071, 0.8455], ["O", 0.5094, 0.5212, 0.6166], ["O", 0.5336, 0.2122, 0.7743], ["O", 0.3829, 0.2056, 0.7097], ["O", 0.8924, 0.1197, 0.7529], ["O", 0.1475, 0.4375, 0.9405], ["Dy", 0.8626, 0.8929, 0.9086], ["O", 0.6923, 0.3476, 0.6294], ["O", 0.9152, 0.4315, 0.7802], ["O", 0.4563, 0.0471, 0.8103], ["O", 0.7306, 0.6233, 0.6347], ["O", 0.1009, 0.7658, 0.5651], ["O", 0.3427, 0.5619, 0.7004], ["O", 0.2578, 0.2822, 0.7617], ["O", 0.3458, 0.4984, 0.5643], ["O", 0.957, 0.5559, 0.874], ["Dy", 0.6703, 0.416, 0.5643], ["Dy", 0.9601, 0.6586, 0.6884], ["O", 0.6421, 0.6613, 0.7461], ["Zr", 0.9313, 0.9808, 0.7245], ["Zr", 0.5448, 0.3883, 0.6466], ["Zr", 0.1573, 0.7054, 0.617], ["O", 0.0356, 0.6617, 0.9439], ["Dy", 0.5509, 0.5229, 0.9647], ["O", 0.881, 0.1938, 0.6258], ["Dy", 0.8952, 0.2855, 0.5716], ["Zr", 0.2586, 0.9702, 0.6274], ["O", 0.831, 0.4413, 0.5875], ["O", 0.5169, 0.9301, 0.665], ["O", 0.394, 0.4457, 0.9572], ["O", 0.5899, 0.007, 0.5408], ["Dy", 0.0868, 0.4447, 0.773], ["Zr", 0.6489, 0.6565, 0.6867], ["O", 0.3295, 0.2142, 0.8261], ["Dy", 0.2111, 0.3358, 0.8945], ["O", 0.5725, 0.3324, 0.9488], ["O", 0.5398, 0.4995, 0.9012], ["Zr", 0.1429, 0.0374, 0.8943], ["O", 0.4248, 0.7452, 0.5241], ["O", 0.1256, 0.3302, 0.5143], ["O", 0.2954, 0.0183, 0.8857], ["O", 0.8461, 0.0179, 0.6758], ["O", 0.7146, 0.3634, 0.8678], ["Dy", 0.6058, 0.4871, 0.8423], ["O", 0.2661, 0.6914, 0.875], ["O", 0.2077, 0.1395, 0.5094], ["N", 0.3839, 0.921, 0.5904], ["O", 0.9584, 0.8196, 0.7106], ["O", 0.8903, 0.905, 0.5217], ["O", 0.1673, 0.3747, 0.8296], ["N", 0.2454, 0.7781, 0.748], ["O", 0.0554, 0.043, 0.6922], ["O", 0.3396, 0.4401, 0.8785], ["O", 0.9328, 0.8801, 0.9683], ["Dy", 0.4914, 0.8793, 0.8254], ["Dy", 0.9307, 0.1861, 0.9], ["Zr", 0.4892, 0.108, 0.6827], ["O", 0.1343, 0.7001, 0.6786], ["O", 0.9844, 0.1856, 0.9618], ["O", 0.7137, 0.7984, 0.692], ["O", 0.462, 0.1405, 0.6254], ["Dy", 0.9908, 0.4951, 0.9336], ["O", 0.6416, 0.0747, 0.7], ["Dy", 0.3091, 0.3797, 0.7129], ["Zr", 0.1362, 0.2101, 0.5576], ["Zr", 0.284, 0.7186, 0.8032], ["O", 0.8925, 0.4051, 0.9826], ["N", 0.1523, 0.4682, 0.7133], ["Dy", 0.7952, 0.4571, 0.6606], ["O", 0.4755, 0.768, 0.8731], ["N", 0.5435, 0.7595, 0.5914], ["O", 0.5311, 0.319, 0.5882], ["O", 0.4344, 0.7439, 0.779], ["O", 0.2542, 0.5681, 0.782], ["O", 0.5031, 0.7217, 0.6849], ["O", 0.6177, 0.4807, 0.6894], ["Dy", 0.4183, 0.1162, 0.8689], ["O", 0.0643, 0.9233, 0.758], ["O", 0.1879, 0.2803, 0.6715], ["Zr", 0.4391, 0.8051, 0.6365], ["O", 0.99, 0.0244, 0.9127], ["O", 0.6185, 0.4859, 0.7775], ["Zr", 0.5786, 0.1653, 0.5752], ["Zr", 0.6701, 0.0715, 0.909], ["O", 0.2359, 0.0799, 0.7679], ["O", 0.6806, 0.0835, 0.6134], ["O", 0.9119, 0.3586, 0.9046], ["O", 0.654, 0.5923, 0.5545], ["Dy", 0.3466, 0.4044, 0.8141], ["Dy", 0.4121, 0.6103, 0.8873], ["Dy", 0.6855, 0.9401, 0.6575], ["N", 0.1626, 0.5448, 0.6155], ["O", 0.7136, 0.9395, 0.9429], ["Dy", 0.5904, 0.3475, 0.7425], ["O", 0.596, 0.8874, 0.7734], ["O", 0.3546, 0.2462, 0.9095], ["O", 0.1692, 0.0432, 0.9565], ["O", 0.3616, 0.3602, 0.4915], ["O", 0.5044, 0.348, 0.8442], ["Dy", 0.7445, 0.3505, 0.9308], ["O", 0.9483, 0.7968, 0.8627], ["O", 0.7719, 0.1884, 0.9237], ["O", 0.5582, 0.9646, 0.8829]]}, "structure_after_r2scan": {"lattice_angstrom": [[13.113, 0.0, 0.0], [0.0, 13.113, 0.0], [0.0, 0.0, 33.914]], "sites_fractional": [["In", 0.9857, 0.0298, 0.5004], ["In", 0.234, 0.2678, 0.4726], ["In", 0.9992, 0.4287, 0.4887], ["In", 0.3077, 0.8046, 0.4854], ["In", 0.5234, 0.0161, 0.4775], ["In", 0.7503, 0.2609, 0.4885], ["In", 0.4711, 0.4612, 0.4691], ["In", 0.8303, 0.7633, 0.4982], ["Sb", 0.1146, 0.3795, 0.4213], ["Sb", 0.3861, 0.1379, 0.4333], ["Sb", 0.1292, 0.8954, 0.4485], ["Sb", 0.3718, 0.6322, 0.4356], ["Sb", 0.6375, 0.3751, 0.4311], ["Sb", 0.8665, 0.1236, 0.4393], ["Sb", 0.6462, 0.8592, 0.4443], ["Sb", 0.9012, 0.6177, 0.4425], ["In", 0.988, 0.2382, 0.3849], ["In", 0.2546, 0.0037, 0.39], ["In", 0.0086, 0.7562, 0.392], ["In", 0.2557, 0.5093, 0.3841], ["In", 0.5076, 0.255, 0.3841], ["In", 0.7465, 0.9929, 0.3892], ["In", 0.5078, 0.7536, 0.3889], ["In", 0.7627, 0.5166, 0.3884], ["Sb", 0.125, 0.125, 0.3383], ["Sb", 0.375, 0.375, 0.3383], ["Sb", 0.125, 0.625, 0.3383], ["Sb", 0.375, 0.875, 0.3383], ["Sb", 0.625, 0.125, 0.3383], ["Sb", 0.875, 0.375, 0.3383], ["Sb", 0.625, 0.625, 0.3383], ["Sb", 0.875, 0.875, 0.3383], ["In", 0.0, 0.0, 0.29], ["In", 0.25, 0.25, 0.29], ["In", 0.0, 0.5, 0.29], ["In", 0.25, 0.75, 0.29], ["In", 0.5, 0.0, 0.29], ["In", 0.75, 0.25, 0.29], ["In", 0.5, 0.5, 0.29], ["In", 0.75, 0.75, 0.29], ["Sb", 0.125, 0.375, 0.2417], ["Sb", 0.375, 0.125, 0.2417], ["Sb", 0.125, 0.875, 0.2417], ["Sb", 0.375, 0.625, 0.2417], ["Sb", 0.625, 0.375, 0.2417], ["Sb", 0.875, 0.125, 0.2417], ["Sb", 0.625, 0.875, 0.2417], ["Sb", 0.875, 0.625, 0.2417], ["In", 0.0, 0.25, 0.1933], ["In", 0.25, 0.0, 0.1933], ["In", 0.0, 0.75, 0.1933], ["In", 0.25, 0.5, 0.1933], ["In", 0.5, 0.25, 0.1933], ["In", 0.75, 0.0, 0.1933], ["In", 0.5, 0.75, 0.1933], ["In", 0.75, 0.5, 0.1933], ["Sb", 0.125, 0.125, 0.145], ["Sb", 0.375, 0.375, 0.145], ["Sb", 0.125, 0.625, 0.145], ["Sb", 0.375, 0.875, 0.145], ["Sb", 0.625, 0.125, 0.145], ["Sb", 0.875, 0.375, 0.145], ["Sb", 0.625, 0.625, 0.145], ["Sb", 0.875, 0.875, 0.145], ["In", 0.0007, 0.9964, 0.0945], ["In", 0.2554, 0.2449, 0.0947], ["In", 0.0044, 0.5012, 0.0958], ["In", 0.2484, 0.7481, 0.0958], ["In", 0.4979, 0.0015, 0.094], ["In", 0.7491, 0.2485, 0.0991], ["In", 0.4939, 0.5034, 0.0953], ["In", 0.7435, 0.7568, 0.096], ["Sb", 0.1252, 0.3689, 0.0468], ["Sb", 0.3789, 0.1262, 0.0406], ["Sb", 0.1306, 0.873, 0.0438], ["Sb", 0.35, 0.6087, 0.0445], ["Sb", 0.6258, 0.3705, 0.0501], ["Sb", 0.8527, 0.1122, 0.0476], ["Sb", 0.595, 0.8509, 0.0467], ["Sb", 0.8874, 0.6427, 0.0499], ["In", 0.9598, 0.2765, 0.0077], ["In", 0.2791, 0.9763, 0.9911], ["In", 0.0004, 0.7531, 0.9904], ["In", 0.2514, 0.4617, 0.9867], ["In", 0.5373, 0.225, 0.9945], ["In", 0.6998, 0.9927, 0.0007], ["In", 0.4329, 0.7539, 0.9916], ["In", 0.7784, 0.4919, 0.0125], ["O", 0.4261, 0.4136, 0.7564], ["O", 0.7957, 0.0234, 0.877], ["Dy", 0.2975, 0.2215, 0.6331], ["N", 0.3626, 0.8698, 0.9605], ["Dy", 0.7235, 0.8019, 0.756], ["O", 0.1461, 0.8707, 0.8987], ["Dy", 0.8465, 0.057, 0.8156], ["O", 0.3189, 0.8673, 0.8277], ["Dy", 0.325, 0.0724, 0.5427], ["Zr", 0.6967, 0.7109, 0.5881], ["Zr", 0.3999, 0.3492, 0.5501], ["O", 0.6921, 0.093, 0.8118], ["Dy", 0.9813, 0.7801, 0.7816], ["N", 0.8456, 0.7146, 0.5584], ["Zr", 0.1918, 0.612, 0.7247], ["O", 0.7349, 0.7653, 0.8914], ["O", 0.5196, 0.4568, 0.5279], ["O", 0.8883, 0.2232, 0.8301], ["Dy", 0.7663, 0.5437, 0.7675], ["O", 0.0298, 0.5206, 0.5373], ["Dy", 0.4064, 0.848, 0.728], ["Dy", 0.3129, 0.8499, 0.8961], ["O", 0.049, 0.3288, 0.5922], ["Dy", 0.1611, 0.1617, 0.7155], ["O", 0.8428, 0.9188, 0.7731], ["Dy", 0.082, 0.4191, 0.6537], ["N", 0.2027, 0.0964, 0.5915], ["Dy", 0.6346, 0.239, 0.831], ["O", 0.8753, 0.3466, 0.5086], ["Dy", 0.9696, 0.0693, 0.6346], ["Zr", 0.3742, 0.1505, 0.7706], ["O", 0.9097, 0.9571, 0.597], ["O", 0.7099, 0.5031, 0.958], ["O", 0.3794, 0.3748, 0.6535], ["Zr", 0.4523, 0.3507, 0.9056], ["O", 0.727, 0.3106, 0.78], ["O", 0.7564, 0.5338, 0.8326], ["O", 0.2607, 0.0766, 0.6706], ["O", 0.0936, 0.0389, 0.8351], ["Dy", 0.3381, 0.5397, 0.6352], ["Zr", 0.4795, 0.8738, 0.5531], ["O", 0.0378, 0.2558, 0.7618], ["O", 0.112, 0.1929, 0.8835], ["Dy", 0.8309, 0.6687, 0.8562], ["Dy", 0.4753, 0.6088, 0.5588], ["O", 0.7999, 0.5891, 0.7058], ["Dy", 0.7365, 0.195, 0.6649], ["O", 0.309, 0.8671, 0.6725], ["N", 0.2664, 0.2993, 0.5738], ["Dy", 0.1819, 0.9379, 0.7987], ["O", 0.8264, 0.6973, 0.7898], ["O", 0.3144, 0.7024, 0.6187], ["Dy", 0.1451, 0.1993, 0.8146], ["O", 0.9826, 0.1392, 0.5484], ["O", 0.4475, 0.1851, 0.5393], ["Dy", 0.0885, 0.727, 0.8807], ["Zr", 0.9587, 0.8176, 0.5801], ["O", 0.036, 0.6513, 0.7461], ["Dy", 0.7637, 0.9983, 0.5661], ["Dy", 0.1354, 0.8613, 0.7016], ["Dy", 0.5895, 0.81, 0.9161], ["O", 0.6087, 0.0987, 0.9699], ["Dy", 0.5946, 0.0494, 0.7647], ["O", 0.9764, 0.712, 0.6236], ["O", 0.1226, 0.8868, 0.6339], ["N", 0.6997, 0.2401, 0.5475], ["O", 0.5642, 0.1725, 0.8858], ["Dy", 0.0072, 0.0256, 0.9754], ["Dy", 0.4723, 0.5807, 0.7615], ["O", 0.9439, 0.5112, 0.6511], ["O", 0.4361, 0.024, 0.734], ["O", 0.7162, 0.8721, 0.5983], ["Dy", 0.1751, 0.4515, 0.56], ["O", 0.566, 0.2584, 0.6848], ["N", 0.5059, 0.6752, 0.9465], ["Dy", 0.9346, 0.5678, 0.5853], ["O", 0.1237, 0.772, 0.8172], ["O", 0.446, 0.556, 0.8253], ["O", 0.8161, 0.3165, 0.7038], ["O", 0.39, 0.9444, 0.5041], ["Zr", 0.8706, 0.2741, 0.7597], ["Dy", 0.8636, 0.4042, 0.8455], ["O", 0.5048, 0.5216, 0.6173], ["O", 0.5284, 0.2093, 0.7749], ["O", 0.3722, 0.2055, 0.7121], ["O", 0.8714, 0.1182, 0.753], ["O", 0.1396, 0.4368, 0.9412], ["Dy", 0.8559, 0.8887, 0.9077], ["O", 0.6856, 0.349, 0.6304], ["O", 0.9144, 0.4234, 0.7806], ["O", 0.4511, 0.045, 0.8101], ["O", 0.7202, 0.6239, 0.635], ["O", 0.0966, 0.7668, 0.5658], ["O", 0.3311, 0.5601, 0.7015], ["O", 0.2376, 0.2993, 0.7637], ["O", 0.3399, 0.499, 0.5656], ["O", 0.9451, 0.5502, 0.8743], ["Dy", 0.6606, 0.4223, 0.567], ["Dy", 0.9507, 0.6645, 0.6888], ["O", 0.6327, 0.6583, 0.7459], ["Zr", 0.9214, 0.9824, 0.7245], ["Zr", 0.5377, 0.3863, 0.6479], ["Zr", 0.1533, 0.7046, 0.6174], ["O", 0.0251, 0.6611, 0.942], ["Dy", 0.5445, 0.5203, 0.9646], ["O", 0.8717, 0.1968, 0.6257], ["Dy", 0.8879, 0.2896, 0.5721], ["Zr", 0.2469, 0.9739, 0.6275], ["O", 0.823, 0.4446, 0.5877], ["O", 0.508, 0.9376, 0.6637], ["O", 0.389, 0.4362, 0.9594], ["O", 0.582, 0.0099, 0.5404], ["Dy", 0.0886, 0.4153, 0.7734], ["Zr", 0.6356, 0.6556, 0.6867], ["O", 0.3235, 0.2114, 0.8249], ["Dy", 0.2027, 0.3327, 0.8959], ["O", 0.5675, 0.3285, 0.9487], ["O", 0.5305, 0.4963, 0.9018], ["Zr", 0.1364, 0.0324, 0.8946], ["O", 0.4145, 0.7468, 0.525], ["O", 0.1217, 0.3319, 0.5145], ["O", 0.2896, 0.0155, 0.8869], ["O", 0.8356, 0.022, 0.6752], ["O", 0.7077, 0.3604, 0.8683], ["Dy", 0.5989, 0.483, 0.843], ["O", 0.2593, 0.6909, 0.8724], ["O", 0.2004, 0.1398, 0.5095], ["N", 0.3732, 0.9242, 0.5903], ["O", 0.9445, 0.8265, 0.7087], ["O", 0.886, 0.909, 0.5221], ["O", 0.1603, 0.3669, 0.8329], ["N", 0.2429, 0.7954, 0.7492], ["O", 0.0435, 0.0499, 0.6934], ["O", 0.3318, 0.437, 0.8798], ["O", 0.9232, 0.8781, 0.9681], ["Dy", 0.4867, 0.8782, 0.826], ["Dy", 0.9235, 0.1824, 0.8991], ["Zr", 0.4806, 0.1053, 0.6825], ["O", 0.1301, 0.7038, 0.6784], ["O", 0.9787, 0.1836, 0.9607], ["O", 0.7002, 0.7985, 0.6916], ["O", 0.4534, 0.1434, 0.6258], ["Dy", 0.9827, 0.4926, 0.9334], ["O", 0.6329, 0.075, 0.6999], ["Dy", 0.3013, 0.3818, 0.7134], ["Zr", 0.1287, 0.2115, 0.5579], ["Zr", 0.2772, 0.7224, 0.8029], ["O", 0.8855, 0.4017, 0.982], ["N", 0.139, 0.4695, 0.7141], ["Dy", 0.7887, 0.4595, 0.6616], ["O", 0.4692, 0.764, 0.8728], ["N", 0.535, 0.7641, 0.5922], ["O", 0.525, 0.3207, 0.5888], ["O", 0.4277, 0.7412, 0.7799], ["O", 0.2494, 0.5751, 0.7814], ["O", 0.4914, 0.7245, 0.6849], ["O", 0.6077, 0.4805, 0.6905], ["Dy", 0.4106, 0.1143, 0.869], ["O", 0.0542, 0.9266, 0.7575], ["O", 0.1799, 0.2838, 0.6727], ["Zr", 0.4295, 0.81, 0.6374], ["O", 0.9825, 0.0203, 0.9126], ["O", 0.6096, 0.4845, 0.7781], ["Zr", 0.5726, 0.1684, 0.5751], ["Zr", 0.663, 0.0673, 0.9094], ["O", 0.2276, 0.085, 0.7689], ["O", 0.6733, 0.0864, 0.6131], ["O", 0.9055, 0.3542, 0.9046], ["O", 0.6452, 0.599, 0.5545], ["Dy", 0.3413, 0.395, 0.8153], ["Dy", 0.4045, 0.6082, 0.8861], ["Dy", 0.6773, 0.9418, 0.6577], ["N", 0.1579, 0.5448, 0.6169], ["O", 0.7071, 0.9339, 0.9426], ["Dy", 0.5821, 0.346, 0.7432], ["O", 0.5917, 0.8855, 0.7745], ["O", 0.3469, 0.2425, 0.909], ["O", 0.1611, 0.0392, 0.957], ["O", 0.3557, 0.3632, 0.4921], ["O", 0.4967, 0.3438, 0.8451], ["Dy", 0.7397, 0.3463, 0.9308], ["O", 0.9407, 0.794, 0.8599], ["O", 0.7655, 0.1839, 0.9235], ["O", 0.5496, 0.96, 0.8835]]}, "definitions": "The barrier for holes is the channel's valence edge less the insulator's, and that for electrons is the insulator's conduction edge less the channel's. By our own rule, the glass's valence edge passes over one filled level for every 20 anions, which in oxides usually puts it 0.2 to 0.7 eV under the highest, and with nitrogen can put it further. Its conduction edge passes over up to as many empty levels that are spread over fewer than ten atoms.", "notes_on_the_results": {"caveats": ["The channel has next to no gap in this calculation, and any that the real one has would lower the barrier for electrons."]}, "run_times": ["r²SCAN and HSE06 on the channel's crystal in our DFT code (8 atoms): 59 s on 16 vCPUs (AMD EPYC).", "melt, quench and vibrations of the glass with PET-MAD, 6 runs (103 atoms): 1,175 to 1,328 s each on 4 vCPUs (Intel Xeon).", "r²SCAN relaxation of the glass in our DFT code, 6 runs (103 atoms): 231 to 883 s each on 16 vCPUs (AMD EPYC, Intel Xeon).", "levels of the glass in our DFT code, once with HSE06 and twice with dielectric-dependent PBE0, 6 runs (103 atoms): 333 to 841 s each on 16 vCPUs (AMD EPYC, Intel Xeon).", "melt and quench of the insulator on the channel with PET-MAD, 10 runs (272 atoms): 705 to 1,383 s each on 16 vCPUs (AMD EPYC, Intel Xeon).", "r²SCAN relaxation of the stack in our DFT code, 10 runs (272 atoms): 564 to 2,180 s each on 16 vCPUs (Intel Xeon)."]}